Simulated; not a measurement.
{"material": "amorphous SiO₂/largely crystalline HfO₂ with an oxide layer of 75% Sr and 25% B", "family": "dipole layers between amorphous silica and largely crystalline hafnia", "design": {"dopant": "B", "codopant": "Sr", "share": 75}, "added_cations_1e14_per_cm2": {"B": 1.81, "Sr": 5.44}, "method": "Learned potentials made this structure. NEP89 quenched the two films, and PET-MAD relaxed them, and then, with every mass set to 25 u, melted the middle of the stack at 5000 K, held it at 3200 K for 4.5 ps, cooled it to 1400 K in 9 ps and then to 100 K, and relaxed it. r²SCAN at 500 eV (PAW, Γ point, dipole correction) then relaxed it for up to 12 steps, towards 0.12 eV/Å. Atoms tagged 0 stayed where the potentials put them, and those tagged 2 moved as one body. The undoped stacks' and crystalline oxides' values were calculated beforehand in the DFT code, with the same PAW files. A threshold shift is the vacuum step of a blank, which is the same stack with a layer of HfO₂, less this stack's.", "check_against_measurements": "This method missed its check: for six elements, differences between mean shifts were 0.32 V off, where 0.25 was allowed and predicting no change gives 0.44. That supports a large change's direction, and not its size. The other quantities are unchecked. No measured shift was compared for B. Measured with Sr alone, in other stacks: the most negative of five caps of unknown dose (Kirsch et al., Applied Physics Letters, 2008), whose shifts were 0.25 to 0.6 V in size (Sivasubramani et al., VLSI Symposium 2007).", "limits": "There is no silicon channel, gate metal or fixed charge, and the layer was put at the interface by hand. The potentials have no explicit long-range electrostatics. PET-MAD's energies favour large dipoles more than r²SCAN's do, so it probably exaggerates differences between layers. The slab's free faces can set its gap. The melt's height is fixed by an assumed volume for each oxide, which the added thickness mostly repeats.", "note": "This is one small glass. Its step scatters from glass to glass by 0.6 to 1.2 V, depending on the layer, so only the mean of many is a prediction. A state's shares are as the DFT code divides it among the atoms, and another division would give other shares.", "zero_of_the_shifts": "The blank only adds HfO₂ to HfO₂, which should shift nothing, yet its vacuum step lies 0.26 ± 0.05 V from that of the stack with no layer, for an unknown cause. So the zero of these shifts is unsure by about that much, and those from the blank were mostly more negative than the measured ones.", "threshold_shift_of_all_cells_V": {"mean": -0.932, "standard_error": 0.089, "cells": 127, "mean_from_the_stack_with_no_layer": -0.661}, "r2SCAN": {"vacuum_step_hafnia_less_silica_eV": -0.058, "slab_gap_eV": 4.22, "highest_filled_state_shares": {"Si": 0.0, "O": 0.95, "Hf": 0.05, "Sr": 0.0, "B": 0.0}, "lowest_empty_state_shares": {"Si": 0.15, "O": 0.67, "Hf": 0.05, "Sr": 0.12, "B": 0.01}, "threshold_shift_V": -2.034, "largest_force_left_eV_per_angstrom": 0.078, "dopants": {"B": {"effective_coordination_number": 2.98, "oxygen_bond_angstrom": 1.375, "share_of_its_oxygens_on_Si": 0.33, "share_of_its_oxygens_on_Hf": 0.67}, "Sr": {"effective_coordination_number": 5.04, "oxygen_bond_angstrom": 2.516, "share_of_its_oxygens_on_Si": 0.62, "share_of_its_oxygens_on_Hf": 0.54}}, "Si_O_Si_bridges": 43, "oxygens_on_one_Si": 11, "O_O_bonds": 0}, "structure_from_the_learned_potentials": {"cell_angstrom": [10.5, 10.5, 29.0], "elements": "Si O Si Si Si O O O O Si O O Si O O O O O Si O O Si O O Si Si O Si O Si O O O O Si O O Si O Si O O O Si Si O Si Si Si O Si O O O Si O O O O O O O O Si O O O O O Si O O O Hf Hf Hf Hf Hf Hf O Hf O Hf O O O O O Hf Hf O O O O Hf O O O Hf O O O O O Hf O O O O Hf Hf Hf Hf O O O O O O O O Hf O Hf O O O Hf O O O O Hf O O O O Hf O Hf O O Hf O O O Sr O O Sr B Sr Sr Sr O O B O O Sr O", "tags": "11110110001110111110001100100110001001000111100100111100011001000011011112122121111121212221122221111212121121221211221111211221112211222222122211111111111111111", "positions_angstrom": [[8.23, 8.863, 11.986], [9.243, 10.138, 12.059], [5.519, 8.659, 10.79], [2.204, 7.154, 9.588], [8.864, 7.868, 6.466], [1.09, 2.871, 15.225], [1.045, 0.138, 14.481], [5.533, 2.681, 6.803], [7.373, 4.471, 6.163], [2.384, 2.802, 9.018], [4.342, 9.71, 10.368], [9.244, 4.042, 10.459], [4.669, 5.843, 11.719], [10.433, 10.126, 8.694], [2.226, 7.787, 11.105], [8.773, 1.185, 9.928], [8.675, 8.03, 10.626], [3.181, 1.597, 9.798], [7.739, 7.446, 9.432], [9.747, 3.645, 5.514], [7.304, 3.575, 8.607], [9.928, 2.061, 5.894], [5.747, 5.333, 12.824], [8.156, 7.956, 13.286], [4.35, 5.27, 8.923], [6.373, 3.944, 7.313], [1.347, 5.87, 10.147], [0.784, 9.171, 7.682], [3.167, 4.187, 8.804], [1.678, 1.347, 15.356], [3.246, 1.517, 15.079], [6.188, 0.344, 5.784], [8.029, 0.079, 7.629], [1.421, 7.861, 8.367], [0.126, 3.484, 11.12], [2.064, 2.247, 7.555], [4.922, 0.519, 8.137], [5.894, 1.468, 12.252], [10.311, 8.581, 6.544], [8.949, 4.845, 6.296], [3.718, 6.763, 9.002], [3.304, 7.576, 14.256], [4.934, 7.472, 11.746], [8.491, 4.544, 9.137], [4.535, 0.717, 9.693], [1.906, 10.106, 6.998], [2.13, 1.106, 6.422], [8.908, 1.152, 11.56], [5.07, 1.144, 6.637], [5.334, 5.141, 7.654], [1.643, 6.108, 11.814], [3.156, 5.5, 12.147], [5.613, 1.443, 10.629], [7.743, 5.866, 9.665], [7.746, 10.481, 6.024], [3.649, 1.097, 5.838], [9.071, 6.394, 5.79], [5.093, 5.096, 10.353], [5.109, 0.387, 13.122], [9.815, 1.931, 7.523], [0.899, 1.515, 5.423], [7.532, 1.535, 12.305], [9.45, 4.824, 7.852], [9.256, 0.728, 8.462], [8.181, 7.773, 7.95], [7.981, 8.925, 5.584], [5.428, 2.993, 12.753], [10.12, 2.174, 11.958], [8.751, 1.072, 5.307], [1.906, 6.914, 14.701], [6.216, 7.991, 9.507], [1.09, 3.024, 9.933], [8.85, 1.302, 19.988], [7.233, 9.332, 23.264], [5.275, 7.676, 18.087], [8.983, 6.748, 22.165], [5.48, 1.497, 22.163], [3.712, 5.066, 19.543], [5.481, 6.746, 22.166], [3.672, 6.316, 17.893], [7.117, 5.343, 19.509], [0.292, 3.164, 18.202], [8.781, 2.604, 18.424], [5.459, 4.012, 19.694], [1.98, 0.127, 23.634], [7.182, 1.193, 17.992], [0.236, 5.34, 21.686], [1.918, 6.434, 19.94], [0.232, 9.335, 23.265], [1.981, 6.747, 22.17], [0.228, 0.089, 21.681], [2.206, 1.083, 19.963], [3.641, 3.572, 17.895], [3.729, 0.084, 21.679], [0.232, 4.083, 23.267], [7.232, 2.61, 21.875], [1.979, 2.933, 23.69], [9.011, 2.901, 16.421], [0.117, 4.294, 16.22], [5.816, 2.716, 16.179], [9.155, 6.768, 19.901], [8.983, 8.184, 23.692], [0.042, 8.204, 18.481], [5.481, 0.125, 23.636], [7.288, 10.466, 19.606], [0.232, 7.865, 21.875], [4.002, 1.057, 17.962], [8.441, 8.948, 19.109], [8.979, 0.126, 23.64], [3.873, 10.35, 19.578], [8.983, 1.497, 22.164], [3.732, 9.333, 23.263], [7.283, 4.17, 15.847], [1.981, 8.187, 23.693], [5.515, 1.258, 20.035], [5.837, 5.421, 15.617], [7.233, 0.083, 21.679], [3.731, 7.859, 21.878], [3.097, 8.81, 18.572], [5.621, 9.247, 19.355], [1.021, 6.88, 13.203], [5.486, 2.55, 18.239], [0.231, 2.617, 21.872], [2.152, 2.218, 18.389], [2.069, 3.829, 19.869], [7.232, 7.86, 21.876], [8.978, 5.375, 23.637], [1.824, 7.349, 18.005], [6.939, 6.606, 18.033], [8.933, 4.187, 19.718], [5.482, 2.933, 23.689], [3.728, 5.332, 21.683], [0.365, 4.887, 19.627], [5.483, 8.672, 16.439], [7.229, 5.334, 21.681], [3.73, 2.61, 21.876], [5.479, 5.374, 23.639], [3.73, 4.082, 23.267], [8.983, 2.934, 23.692], [1.979, 1.499, 22.161], [6.715, 9.391, 11.599], [5.482, 8.184, 23.69], [7.232, 4.081, 23.265], [1.981, 5.376, 23.646], [0.665, 4.651, 12.121], [1.332, 0.952, 16.955], [2.692, 9.623, 12.913], [1.312, 7.812, 15.967], [0.637, 5.612, 17.757], [9.084, 5.734, 13.125], [6.23, 4.04, 13.1], [3.781, 3.966, 15.302], [5.789, 7.444, 14.46], [5.227, 0.437, 15.66], [7.397, 3.946, 13.751], [9.095, 5.297, 15.45], [9.381, 7.965, 19.187], [7.195, 3.891, 17.989], [1.76, 5.391, 15.232], [10.284, 9.624, 16.303], [5.348, 6.504, 20.055]]}, "structure_after_r2SCAN": {"cell_angstrom": [10.5, 10.5, 29.0], "elements": "Si O Si Si Si O O O O Si O O Si O O O O O Si O O Si O O Si Si O Si O Si O O O O Si O O Si O Si O O O Si Si O Si Si Si O Si O O O Si O O O O O O O O Si O O O O O Si O O O Hf Hf Hf Hf Hf Hf O Hf O Hf O O O O O Hf Hf O O O O Hf O O O Hf O O O O O Hf O O O O Hf Hf Hf Hf O O O O O O O O Hf O Hf O O O Hf O O O O Hf O O O O Hf O Hf O O Hf O O O Sr O O Sr B Sr Sr Sr O O B O O Sr O", "tags": "11110110001110111110001100100110001001000111100100111100011001000011011112122121111121212221122221111212121121221211221111211221112211222222122211111111111111111", "positions_angstrom": [[8.258, 8.908, 11.941], [9.291, 10.162, 11.995], [5.543, 8.703, 10.769], [2.216, 7.168, 9.589], [8.864, 7.868, 6.466], [1.55, 2.929, 15.411], [0.86, 0.276, 14.535], [5.533, 2.681, 6.803], [7.373, 4.471, 6.163], [2.384, 2.802, 9.018], [4.372, 9.757, 10.368], [9.277, 4.089, 10.46], [4.742, 5.87, 11.689], [10.433, 10.126, 8.694], [2.285, 7.793, 11.098], [8.794, 1.23, 9.912], [8.685, 8.025, 10.607], [3.194, 1.615, 9.8], [7.73, 7.45, 9.426], [9.747, 3.645, 5.514], [7.304, 3.575, 8.607], [9.928, 2.061, 5.894], [5.878, 5.39, 12.742], [8.176, 8.023, 13.25], [4.35, 5.27, 8.923], [6.373, 3.944, 7.313], [1.368, 5.886, 10.159], [0.784, 9.171, 7.682], [3.167, 4.187, 8.804], [1.759, 1.292, 15.403], [3.285, 1.158, 14.896], [6.188, 0.344, 5.784], [8.029, 0.079, 7.629], [1.421, 7.861, 8.367], [0.162, 3.524, 11.122], [2.064, 2.247, 7.555], [4.922, 0.519, 8.137], [5.96, 1.543, 12.203], [10.311, 8.581, 6.544], [8.949, 4.845, 6.296], [3.718, 6.763, 9.002], [3.409, 7.717, 14.174], [4.996, 7.49, 11.698], [8.491, 4.55, 9.144], [4.558, 0.752, 9.696], [1.906, 10.106, 6.998], [2.13, 1.106, 6.422], [8.963, 1.186, 11.541], [5.07, 1.144, 6.637], [5.334, 5.141, 7.654], [1.731, 6.15, 11.811], [3.238, 5.518, 12.149], [5.649, 1.523, 10.582], [7.724, 5.869, 9.649], [7.746, 10.481, 6.024], [3.649, 1.097, 5.838], [9.071, 6.394, 5.79], [5.121, 5.09, 10.328], [5.186, 0.453, 13.051], [9.815, 1.931, 7.523], [0.899, 1.515, 5.423], [7.59, 1.581, 12.268], [9.45, 4.824, 7.852], [9.256, 0.728, 8.462], [8.181, 7.773, 7.95], [7.981, 8.925, 5.584], [5.531, 3.065, 12.741], [10.172, 2.201, 11.944], [8.751, 1.072, 5.307], [2.043, 7.01, 14.635], [6.224, 8.029, 9.477], [1.092, 3.034, 9.918], [9.141, 1.381, 19.836], [7.535, 9.424, 23.119], [5.564, 7.746, 17.991], [9.285, 6.84, 22.02], [5.782, 1.589, 22.017], [3.997, 5.142, 19.403], [5.783, 6.838, 22.021], [3.954, 6.4, 17.757], [7.408, 5.417, 19.362], [0.558, 3.266, 18.093], [9.06, 2.678, 18.283], [5.748, 4.092, 19.549], [2.282, 0.219, 23.488], [7.48, 1.247, 17.838], [0.538, 5.432, 21.54], [2.22, 6.501, 19.797], [0.534, 9.427, 23.119], [2.283, 6.839, 22.024], [0.53, 0.181, 21.535], [2.513, 1.183, 19.832], [3.922, 3.644, 17.759], [4.031, 0.176, 21.533], [0.534, 4.175, 23.121], [7.534, 2.702, 21.729], [2.281, 3.025, 23.545], [9.302, 2.965, 16.279], [0.38, 4.409, 16.142], [6.055, 2.724, 16.027], [9.395, 6.875, 19.775], [9.285, 8.276, 23.546], [0.381, 8.294, 18.479], [5.783, 0.217, 23.49], [7.583, 10.545, 19.463], [0.534, 7.957, 21.729], [4.263, 1.13, 17.808], [8.736, 9.04, 18.858], [9.281, 0.218, 23.494], [4.164, 10.44, 19.443], [9.285, 1.589, 22.019], [4.034, 9.425, 23.118], [7.514, 4.197, 15.715], [2.283, 8.279, 23.548], [5.813, 1.346, 19.872], [6.037, 5.401, 15.463], [7.535, 0.175, 21.534], [4.033, 7.951, 21.732], [3.407, 8.89, 18.449], [5.918, 9.339, 19.219], [1.102, 6.915, 13.185], [5.758, 2.617, 18.106], [0.533, 2.709, 21.726], [2.41, 2.304, 18.264], [2.358, 3.906, 19.731], [7.534, 7.952, 21.73], [9.28, 5.467, 23.491], [2.122, 7.448, 17.9], [7.223, 6.659, 17.872], [9.206, 4.273, 19.568], [5.784, 3.025, 23.544], [4.03, 5.424, 21.538], [0.645, 4.96, 19.512], [5.804, 8.717, 16.329], [7.531, 5.426, 21.536], [4.032, 2.702, 21.73], [5.781, 5.466, 23.493], [4.032, 4.174, 23.121], [9.285, 3.026, 23.547], [2.281, 1.591, 22.016], [6.755, 9.444, 11.543], [5.784, 8.276, 23.544], [7.534, 4.173, 23.119], [2.283, 5.468, 23.5], [0.744, 4.663, 12.125], [1.495, 0.908, 16.999], [2.764, 9.9, 13.098], [1.449, 7.897, 15.894], [0.868, 5.725, 17.648], [9.19, 5.856, 13.049], [6.377, 4.109, 13.028], [3.962, 3.902, 15.175], [5.878, 7.462, 14.369], [5.415, 0.439, 15.578], [7.583, 4.01, 13.598], [9.315, 5.346, 15.338], [9.667, 8.055, 19.073], [7.462, 3.945, 17.835], [1.999, 5.471, 15.144], [10.29, 9.647, 16.425], [5.641, 6.59, 19.903]]}, "run_times": ["melt and quench of 2 cells with the learned potential PET-MAD, 64 runs (161 atoms): 2,542 to 6,473 s each on 4 vCPUs (AMD EPYC, Intel Xeon).", "r²SCAN relaxation, 127 runs (161 atoms): 115 to 875 s each on 16 vCPUs (AMD EPYC, Intel Xeon).", "HSE06 single point, 4 runs (161 atoms): 391 to 465 s each on 16 vCPUs (AMD EPYC)."]}